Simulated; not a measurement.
{"formula": "Cs2AgF8", "space_group": "C2/m", "property": "refractive index and optical absorption", "method": {"name": "r²SCAN by independent particles, moved to HSE06's gap, without excitons, local fields, phonons or spin–orbit coupling", "program": "dft", "known_error": "We have no test on magnets, and in our tests on 54 other crystals with direct gaps over 1.2 eV, it missed the refractive index measured below the gap by 3% on average."}, "notes": ["The onsets share the error of HSE06's gap. We have no test on such magnets, and in our tests on 44 magnetic insulators of 3d metals HSE06 missed the measured gap by 0.7 eV on average.", "Coordinates of k are in the reciprocal axes of the conventional cell.", "The remaining notes are on the crystal's structure and ground state.", "Where the moments lie on non-metals, the gap in r²SCAN can be far narrower than a hybrid functional's.", "r²SCAN can choose the wrong magnetic order, or give one to a crystal that really has none."], "caution": "Some of these results are doubtful; see the notes after them.", "values": {"refractive_index_at_long_wavelengths": 2.04, "electronic_permittivity": 4.18, "refractive_index_at_589_nm": 1.7, "refractive_index_at_589_nm_by_polarisation": {"along b": 1.04, "at 25° from c": 1.29, "at 41° from a": 2.51}, "birefringence_at_long_wavelengths": 0.294, "birefringence_at_589_nm": 1.474, "abbe_number": null, "onset_of_direct_absorption_at_1_per_μm_eV": 1.66, "onset_above_band_gap_eV": 0.04, "onset_of_direct_absorption_at_10_per_μm_eV": 1.78, "direct_absorption_at_589_nm_per_μm": 14, "efficiency_of_an_ideal_solar_cell_0.5_μm_thick_by_direct_absorption_percent": 28.9}, "structure": {"cell": {"a": 10.777, "b": 7.439, "c": 5.625, "beta": 105.82}, "sites": [["Cs", "4i", 0.3195, 0, 0.7804], ["Ag", "2a", 0, 0, 0], ["F", "4i", 0.1699, 0, 0.2187], ["F", "4i", 0.4264, 0, 0.356], ["F", "8j", 0.0525, 0.1852, 0.8137]], "relaxed_in": "r²SCAN", "starting_structure": "a calculated one from the Alexandria database"}, "ground_state": {"method": "r²SCAN", "program": "dft", "energy_above_hull_meV_per_atom": 47, "magnetic_order": "ferromagnetic", "kind_of_order_is_decided_in_this_method": false}, "notes_on_the_results": {"notes": ["Every transition is moved up by 0.91 eV, which makes the least direct gap 1.64 eV, as in HSE06. The band gap in HSE06 is 1.62 eV, and without phonons nothing is absorbed between the two.", "The transition across r²SCAN's least direct gap, at the zone-boundary point k = (1, 0, −0.5), is weak: its Kane energy 2|p|²/m is 0.13 eV, as a mean over polarisations. No transition at that point up to 3.0 eV higher has a mean Kane energy of 1 eV.", "Some polarisation reaches 1 per μm at 1.64 eV, and at 1.88 eV all of them do, a spread of 0.24 eV. The first polarisation lies along b and the last at 29° from a, 90° apart.", "Up to 9 eV, the mean ε₂, smoothed by 0.1 eV, has 5 peaks, of which the lowest in energy and the most prominent are 5.4 at 1.9 eV, 3.9 at 2.6 eV, 2.9 at 4.7 eV and 11 at 5.5 eV.", "Light of 589 nm lies above the direct gap, so the index there is the real part of a complex one, which we haven't tested and which can change fast with the wavelength. The mean index doesn't rise from 656 nm to 486, where it is 2.76 and 2.18, so it has no Abbe number.", "Sunlight (AM1.5G) offers 24.9 mA/cm² above the band gap of 1.62 eV, of which a film 500 nm thick on a mirror, with no reflection at its front, absorbs 23.8. With only the radiative loss of a perfect absorber with that gap, a film's efficiency would be 28.9%. That is as uncertain as the absorption near the edge.", "The shift exceeds the gap that it corrects, so the strength of the absorption near the edge is uncertain. Where that absorption is strong, the index is uncertain too, even at long wavelengths. In a magnet one shift for all transitions is crude, and those within an ion's own shell, which colour many such crystals, are missing.", "The remaining notes are on the crystal's structure and ground state.", "Started from a learned potential's guess instead, DFT relaxes the crystal into another form, with space group I4/mmm and 18.69 Å³ per atom, which is 35 meV per atom lower.", "Another structure of this formula, one from Alexandria in space group C2/m too but with its atoms arranged differently, lies 35 meV per atom below the crystal.", "The magnetic order is undecided, since the lowest states are too close to rank with confidence.", "The gap depends on the order: in r²SCAN and on the same k-points, another state, with opposed spins and no net moment, has a gap that is 0.13 eV wider."]}, "run_times": {"this_property": ["HSE06 single point with band energies (11 atoms, 36 k-points, bands at 6 k-points, spin-polarised): 35 s on 16 vCPUs (Intel Xeon).", "r²SCAN single point with independent-particle optics (11 atoms, 252 k-points, 90 bands, k·p interpolation between the k-points, spin-polarised): 55 s on 16 vCPUs (Intel Xeon).", "r²SCAN single point with independent-particle optics (11 atoms, 252 k-points, 1 k-point for the optics, 16 empty bands, spin-polarised): 17 s on 16 vCPUs (AMD EPYC).", "Together these used 29 vCPU-minutes."]}}